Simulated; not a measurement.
{"formula": "Mg2NiRh2PdZn2", "space_group": "P-4m2", "property": "plasma frequency and Fermi velocity", "method": {"name": "r²SCAN", "program": "The DFT code and BoltzTraP2 26.3.1", "known_error": "In our tests on 28 metals, its plasma frequencies missed the measured ones by 13% in the median and were mostly too high, most of all in the magnets Fe and FeSn, at 1.7 and 2.6 times the measured."}, "notes": ["BoltzTraP2 interpolated the bands from 180 irreducible k-points. The sums over the Fermi surface are at 300 K, without spin–orbit coupling. The plasma frequency is Drude's, unscreened. All electrons are taken to have one mean free path λ, which isn't calculated. Correlations that make electrons heavier are left out."], "structure": {"cell": {"a": 4.259, "c": 6.046}, "sites": [["Mg", "2g", 0, 0.5, 0.2457], ["Ni", "1a", 0, 0, 0], ["Rh", "1b", 0.5, 0.5, 0], ["Rh", "1d", 0, 0, 0.5], ["Pd", "1c", 0.5, 0.5, 0.5], ["Zn", "2g", 0, 0.5, 0.758]], "relaxed_in": "r²SCAN", "starting_structure": "a calculated one from the Open Quantum Materials Database"}, "values": {"plasma_frequency_eV": 5.31, "rms_fermi_velocity_1e5_m_per_s": 6.22, "resistivity_times_mean_free_path_1e-16_ohm_m2": 12.9, "lowest_plasma_frequency_eV": 5.05, "highest_plasma_frequency_eV": 5.43, "resistivity_times_mean_free_path_along_best_axis_1e-16_ohm_m2": 12.3, "resistivity_times_mean_free_path_along_worst_axis_1e-16_ohm_m2": 14.4}, "ground_state": {"method": "r²SCAN", "program": "dft", "energy_above_hull_meV_per_atom": 35, "magnetic_order": "none"}, "notes_on_the_results": {"notes": ["The plasma frequency is 5.43 eV in the ab plane and 5.05 along c, with a root mean square of 5.31. On their own k-mesh, these sums have 0.38 states per eV and atom at the Fermi level.", "The resistivity times λ is 12.3 × 10⁻¹⁶ Ω m² in the ab plane and 14.4 along c, with a harmonic mean of 12.9."]}, "run_times": {"this_property": ["r²SCAN single point with band energies, 2 runs (8 atoms, 392 k-points): 19 s (bands at 75 k-points) and 29 s (bands at 180 k-points) on 4 vCPUs (AMD EPYC).", "r²SCAN single point with band energies (8 atoms, 392 k-points, bands at 320 k-points): 18 s on 16 vCPUs (AMD EPYC).", "BoltzTraP2, band interpolation and Boltzmann transport, 2 runs (8 atoms, 7 bands): 17 s (180 irreducible k-points) and 18 s (75 irreducible k-points) on 4 vCPUs (AMD EPYC).", "Together these used 10 vCPU-minutes."]}}